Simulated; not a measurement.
{"kind": "a ferroelectric domain wall in a random alloy", "material": "Al₀.₇₉₆Sc₀.₂₀₄N", "phase": "wurtzite (P6₃mc), whose non-polar parent has flat hexagonal layers. That phase is assumed, and needn't be the stable one, nor switch in practice", "condition": "on its own relaxed lattice", "wall": "180° wall on (21-30), an IDB* with a kink every 2½ cells, whose step moves those kinks", "method": "Plane-wave PAW DFT at 0 K, with no applied field and no zero-point energy, in the DFT code, whose builds are named with the runs below. The main method is r²SCAN+rVV10, on whose forces the structures were relaxed. The periodic cell has 216 sites and two walls, and is 28 Å long. It holds one random arrangement (number 3), with the guests spread evenly over the planes, and its lattice is the single domain's, relaxed in the host's shape. The wall's energy is the mean of four walls, from two cells in which the domains have changed places, so that the alloy's local preference for either domain cancels. One wall was then put at four places, 1.0 Å apart, which climbing elastic bands join. The learned potential PET-MAD proposed starts and steps. It relaxed 6 shaken copies of each single domain, 11 of each place of the wall and several starting paths for each band, and DFT tried the lowest. A copy of a single domain in which a row had reversed wasn't counted, though in a rich alloy one can be lower. The values in r²SCAN, PBEsol, LDA and HSE06 are single points on the main method's structures, stretched as each one's lattice of the pure host is, which tend to agree better than separate relaxations would. In a rich alloy the pure host's stretch leaves the other methods under stress. The DFT code's energies are on a shifted 2×2×1 k-mesh, at a cutoff of 540 eV (510 in HSE06). Its search for lower electronic states was on for each of those points, which were closed shells, without spin. Each step reverses only two columns, so its barrier goes by the few cations in those, and no mean is given.", "numerical_checks": "One arrangement in a small cell is only a sample. Along one series of AlScN the wall's energy strayed from a smooth trend by up to about 20%. Barriers hold only for the cell that is named, since in AlN eight lone defects' effects on one changed by 100% of their mean size, on average, in a cell of twice the area.", "series": ["The 180° wall on (21-30), an IDB* with a kink every 2½ cells, whose step moves those kinks, in AlN alloyed with Sc, in arrangement 3, changing the share of its Al that is replaced", "The 180° wall on (21-30), an IDB* with a kink every 2½ cells, whose step moves those kinks, in AlN with about 21% of its Al replaced, in arrangement 3, changing the guests"], "lab_check": "No measured barrier or binding energy was found, nor any directly measured wall energy, so those are unchecked. The main method met five of six marks on walls' structure and gap, which were set beforehand. At GaN's (10-10) wall one domain's Ga layers lie 7.5 pm along c from the other's N layers, against a measured 8 ± 1 (7% less), and the wall expands by 4.7 pm, against 0 ± 4, which is the miss (1.7% of the planes' spacing; Labat et al., doi:10.1021/acsnano.5b03857). That plane is lower than (11-20), as is seen. The gap there is unchanged within 0.4%, where luminescence suggests a fall of 0.55% (arXiv:1607.04036). That met its mark only barely, so small changes of a gap shouldn't be trusted. In GaN with 31% Sc, the steps between facing columns are 2% larger for the metals, and 15% smaller for N, than those imaged in a film that its authors modelled at that share (arXiv:2312.08645).", "wall_energy_mJ_per_m2": {"r²SCAN+rVV10": 219, "r²SCAN": 210, "PBEsol": 209, "LDA": 220, "HSE06": 208}, "agreement": "The methods agree on the sign of the wall's energy, and span 5% of the largest value.", "frame": "The wall lies in the xy plane, with the domain A above it and B below, and a step moves it upwards, so that B grows. From the non-polar parent, A's cations are shifted against its anions towards +x, and B's towards −x, and at a 90° wall both towards +z as well. A row is a line of atoms along x.", "steps": [{"band": 1, "cations_in_the_rows_that_reverse": {"Al": 3, "Sc": 1}, "barrier_upwards_and_downwards_eV": {"r²SCAN+rVV10": [0.603, 0.753], "r²SCAN": [0.615, 0.755], "PBEsol": [0.542, 0.68], "LDA": [0.561, 0.705], "HSE06": [0.594, 0.738]}}, {"band": 2, "cations_in_the_rows_that_reverse": {"Al": 3, "Sc": 1}, "barrier_upwards_and_downwards_eV": {"r²SCAN+rVV10": [0.835, 0.72], "r²SCAN": [0.839, 0.736], "PBEsol": [0.761, 0.661], "LDA": [0.777, 0.665], "HSE06": [0.831, 0.732]}}, {"band": 3, "cations_in_the_rows_that_reverse": {"Sc": 1, "Al": 3}, "barrier_upwards_and_downwards_eV": {"r²SCAN+rVV10": [0.721, 0.791], "r²SCAN": [0.733, 0.795], "PBEsol": [0.66, 0.716], "LDA": [0.67, 0.737], "HSE06": [0.724, 0.78]}}], "in_r²SCAN+rVV10": {"lattice_Å": {"a": 3.196, "c": 5.01}, "shift_between_the_domains_as_a_share_of_the_pure_host's": 0.956, "wall's_area_in_the_cell_Å2": 84.7, "pure_host's_wall_energy_mJ_per_m2": 292, "bonds_and_charges": {"about": "An ion's neighbours are the counter-ions within 1.27 times the mean of its three shortest bonds.", "in_a_single_domain": {"Sc": {"ions_by_number_of_neighbours": {"4": 22}, "shortest_mean_longest_bond_Å": [2.011, 2.062, 2.103], "least_and_most_Bader_charge": [1.87, 1.9]}, "N": {"least_and_most_Bader_charge": [-2.5, -2.16]}, "Al": {"ions_by_number_of_neighbours": {"4": 86}, "shortest_mean_longest_bond_Å": [1.837, 1.903, 1.982], "least_and_most_Bader_charge": [2.49, 2.5]}}, "within_2.9_Å_of_the_walls": {"Sc": {"ions_by_number_of_neighbours": {"4": 10}, "shortest_mean_longest_bond_Å": [2.002, 2.062, 2.152], "least_and_most_Bader_charge": [1.87, 1.9]}, "N": {"least_and_most_Bader_charge": [-2.5, -2.16]}, "Al": {"ions_by_number_of_neighbours": {"4": 38}, "shortest_mean_longest_bond_Å": [1.822, 1.901, 2.028], "least_and_most_Bader_charge": [2.49, 2.5]}}}}, "gap_on_the_k-mesh,_which_misses_Γ,_in_a_single_domain_and_with_the_walls_eV": {"r²SCAN+rVV10": [4.49, 4.26], "HSE06": [5.43, 5.19]}, "structure_in_r²SCAN+rVV10": {"about": "The atoms within 2.9 Å of the plane where the domains were joined, in Å.", "cell": [[10.019, 0.0, 0.0], [0.0, 8.456, 0.0], [-0.027, 3.018, 28.35]], "atoms": ["Sc -0.279 2.426 -2.811", "Al 4.561 2.461 -2.867", "N 7.663 2.461 -2.645", "Al 2.122 4.332 -2.520", "N 0.232 4.379 -2.455", "Al 7.121 4.243 -2.436", "N 5.233 4.204 -2.636", "Al -0.410 7.855 -1.814", "N 2.760 7.681 -1.839", "Al 4.632 7.847 -1.789", "N 7.685 7.914 -1.769", "Sc 2.314 1.163 -1.423", "N 0.198 1.099 -1.365", "Al 7.053 1.226 -1.395", "N 5.026 1.246 -1.434", "Al -0.434 4.874 -0.776", "N 2.695 4.901 -0.840", "Sc 4.784 4.873 -0.730", "N 7.599 4.874 -0.687", "Al 2.098 6.613 -0.447", "N 0.163 6.603 -0.544", "Al 7.151 6.712 -0.387", "N 5.261 6.834 -0.357", "Al 0.241 1.811 0.362", "N 2.135 1.692 0.518", "Al 5.204 1.810 0.431", "N 7.117 1.842 0.389", "Sc 2.569 3.631 0.779", "N -0.273 3.639 0.712", "Al 7.753 3.597 0.745", "N 4.674 3.538 0.842", "Sc 0.079 7.248 1.398", "N 2.231 7.208 1.411", "Al 5.298 7.275 1.466", "N 7.284 7.261 1.437", "Al 2.799 0.538 1.786", "N -0.481 0.729 1.638", "Al 7.695 0.643 1.730", "N 4.713 0.578 1.800", "Al 0.200 4.248 2.534", "N 2.083 4.291 2.643", "Al 5.256 4.212 2.476", "N 7.165 4.225 2.446", "Al 2.752 6.027 2.811", "Al 7.734 6.020 2.809", "N 4.679 6.024 2.788"]}, "run_times": ["r²SCAN+rVV10 relaxation of the unit cell, with starts or steps proposed by the learned potential PET-MAD, and its Berry phases (4 atoms): 26 s on 8 vCPUs (AMD EPYC).", "r²SCAN+rVV10 relaxations and elastic bands of a clean wall in the DFT code, with starts or steps proposed by the learned potential PET-MAD (108 atoms): 710 s on 8 vCPUs (AMD EPYC).", "r²SCAN+rVV10 single points, with a search for lower electronic states (108 atoms): 142 s on 8 vCPUs (AMD EPYC).", "r²SCAN+rVV10 relaxations of the alloy's two single domains, in the DFT code, with starts or steps proposed by the learned potential PET-MAD (216 atoms): 419 s on 16 vCPUs (AMD EPYC 9755).", "r²SCAN+rVV10 relaxations of the alloy with the wall at one place, in the DFT code, with starts or steps proposed by the learned potential PET-MAD, 5 runs (216 atoms): 169 to 215 s each on 16 vCPUs (AMD EPYC, Intel Xeon).", "r²SCAN+rVV10 elastic bands of one step of the wall, in the DFT code, with starts or steps proposed by the learned potential PET-MAD, 3 runs (216 atoms): 886 to 1,507 s each on 16 vCPUs (AMD EPYC, Intel Xeon).", "r²SCAN+rVV10 single points, with a search for lower electronic states (216 atoms): 1,578 s on 16 vCPUs (Intel Xeon).", "r²SCAN relaxation of the unit cell, with starts or steps proposed by the learned potential PET-MAD, and its Berry phases (4 atoms): 22 s on 8 vCPUs (AMD EPYC).", "r²SCAN single points, with a search for lower electronic states (216 atoms): 3,125 s on 16 vCPUs (Intel Xeon).", "PBEsol relaxation of the unit cell, with starts or steps proposed by the learned potential PET-MAD, and its Berry phases (4 atoms): 20 s on 8 vCPUs (AMD EPYC).", "PBEsol single points, with a search for lower electronic states (216 atoms): 585 s on 16 vCPUs (Intel Xeon).", "LDA relaxation of the unit cell, with starts or steps proposed by the learned potential PET-MAD, and its Berry phases (4 atoms): 17 s on 8 vCPUs (AMD EPYC).", "LDA single points, with a search for lower electronic states (216 atoms): 281 s on 16 vCPUs (AMD EPYC).", "HSE06 relaxation of the unit cell, with starts or steps proposed by the learned potential PET-MAD (4 atoms): 19 s on 8 vCPUs (AMD EPYC).", "HSE06 single points, with a search for lower electronic states (216 atoms): 4,860 s on 16 vCPUs (AMD EPYC)."]}